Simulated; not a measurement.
{"series": "A molecule breaks one of a surface atom's bonds (the etchant: HF; the proton's relay: HF; the surface: amorphous SiO₂ with 1.4 free OH per nm²; the site: 2; the bond: to *O (a back bond); the atom's bonds to the solid: 3)", "what_changes": "the atom's end groups", "about": "These values are gathered from the members' own records, and the series may have further members that aren't given here. A pair of members is compared in the methods that have both. The methods disagree on it if two put it in opposite orders, each by more than any stated margin, and it's otherwise too close to tell if one is within that margin. Signs are counted likewise. A percentage is null where the mean size is within the margin. Agreement between methods doesn't show that they're right.", "quantities": [{"quantity": "the barrier from the lowest earlier minimum on the surface to the saddle, in eV", "methods_and_checks": ["Plane-wave PAW DFT on slabs in VASP 6.6.1, with no zero-point terms. A learned potential proposed the structures, r²SCAN+rVV10 converged them, and any other method is a single point on those. Where 17 saddles from the same search were set against experiments, mostly for small molecules on silicon and metals, r²SCAN+rVV10's energy from the gas was off by 0.38 eV on average (70% of their mean size), and too low in 16. Against seven measured activation energies of eliminations from silanes, halodisilanes and germanes in the gas, r²SCAN+rVV10 with zero-point terms was off by 0.18 eV on average (8%), and missed our mark on the changes between like reactions (0.28 eV off, or about 100% of their mean size). On those molecules ωB97M-V (7%) and CCSD(T) (5%) met our marks. The highest step of one atom's removal didn't predict the measured activation energies of eight whole etches of Si and SiO₂, and missed our mark. Three of those, all by halogens or their atoms, had a stage for which no path to a stable product was found, and the other five were off by 0.8 eV on average (about 80%). These checks, and any counts of repeated searches, are from calculations in our DFT code, another code. The quickest 26 of 28 steps that were searched afresh in both codes had the same sort of outcome, though in one a search found only a part of the path. Their r²SCAN+rVV10 barriers and other energies differed by a mean 0.018 eV (under 2%), and by at most 0.05 eV but for two reaction energies (0.13 and 0.28 eV), whose searches probably found different products. The other 2 weren't compared. RPBE has no dispersion term, so can put a state that dispersion binds, as it does a large adsorbed molecule, far too high. The methods' agreement is therefore also counted without it. A value “on a cluster” is a hybrid's on the slab, corrected to the named method on a cluster that is cut from it, and so isn't independent of that hybrid's."], "members": [{"member": "(OH)", "note": "Its own record lists a doubt.", "r²SCAN+rVV10": 1.41, "HSE06-D3(BJ)": 1.49, "rev-vdW-DF2": 1.36, "RPBE": 1.36, "ωB97M-V on a cluster": 1.5}, {"member": "F", "note": "Its own record lists a doubt.", "r²SCAN+rVV10": 1.13, "HSE06-D3(BJ)": 1.11, "rev-vdW-DF2": 1.0, "RPBE": 0.92, "ωB97M-V on a cluster": 1.23}], "agreement": {"margin": 0.03, "all methods but RPBE and ωB97M-V on a cluster": {"on_each_member's_sign": {"agree": 2, "disagree": 0}, "on_each_pair's_order": {"agree": 1, "disagree": 0}}, "all methods": {"on_each_member's_sign": {"agree": 2, "disagree": 0}, "on_each_pair's_order": {"agree": 1, "disagree": 0}}, "HSE06-D3(BJ) against r²SCAN+rVV10": {"on_each_member's_sign": {"agree": 2, "disagree": 0}, "on_each_pair's_order": {"agree": 1, "disagree": 0}, "mean_difference": 0.03, "mean_absolute_difference_as_percent_of_the_mean_size": 3.9, "mean_absolute_difference_in_changes_between_members_as_percent_of_their_mean_size": 35.7}, "rev-vdW-DF2 against r²SCAN+rVV10": {"on_each_member's_sign": {"agree": 2, "disagree": 0}, "on_each_pair's_order": {"agree": 1, "disagree": 0}, "mean_difference": -0.09, "mean_absolute_difference_as_percent_of_the_mean_size": 7.1, "mean_absolute_difference_in_changes_between_members_as_percent_of_their_mean_size": 28.6}, "RPBE against r²SCAN+rVV10": {"on_each_member's_sign": {"agree": 2, "disagree": 0}, "on_each_pair's_order": {"agree": 1, "disagree": 0}, "mean_difference": -0.13, "mean_absolute_difference_as_percent_of_the_mean_size": 10.2, "mean_absolute_difference_in_changes_between_members_as_percent_of_their_mean_size": 57.1}, "ωB97M-V on a cluster against r²SCAN+rVV10": {"on_each_member's_sign": {"agree": 2, "disagree": 0}, "on_each_pair's_order": {"agree": 1, "disagree": 0}, "mean_difference": 0.095, "mean_absolute_difference_as_percent_of_the_mean_size": 7.5, "mean_absolute_difference_in_changes_between_members_as_percent_of_their_mean_size": 3.6}}}, {"quantity": "the largest rise on the whole way from the reactants to the products, any desorption included, in eV", "methods_and_checks": ["Plane-wave PAW DFT on slabs in VASP 6.6.1, with no zero-point terms. A learned potential proposed the structures, r²SCAN+rVV10 converged them, and any other method is a single point on those. Where 17 saddles from the same search were set against experiments, mostly for small molecules on silicon and metals, r²SCAN+rVV10's energy from the gas was off by 0.38 eV on average (70% of their mean size), and too low in 16. Against seven measured activation energies of eliminations from silanes, halodisilanes and germanes in the gas, r²SCAN+rVV10 with zero-point terms was off by 0.18 eV on average (8%), and missed our mark on the changes between like reactions (0.28 eV off, or about 100% of their mean size). On those molecules ωB97M-V (7%) and CCSD(T) (5%) met our marks. The highest step of one atom's removal didn't predict the measured activation energies of eight whole etches of Si and SiO₂, and missed our mark. Three of those, all by halogens or their atoms, had a stage for which no path to a stable product was found, and the other five were off by 0.8 eV on average (about 80%). These checks, and any counts of repeated searches, are from calculations in our DFT code, another code. The quickest 26 of 28 steps that were searched afresh in both codes had the same sort of outcome, though in one a search found only a part of the path. Their r²SCAN+rVV10 barriers and other energies differed by a mean 0.018 eV (under 2%), and by at most 0.05 eV but for two reaction energies (0.13 and 0.28 eV), whose searches probably found different products. The other 2 weren't compared. RPBE has no dispersion term, so can put a state that dispersion binds, as it does a large adsorbed molecule, far too high. The methods' agreement is therefore also counted without it. A value “on a cluster” is a hybrid's on the slab, corrected to the named method on a cluster that is cut from it, and so isn't independent of that hybrid's."], "members": [{"member": "(OH)", "note": "Its own record lists a doubt.", "r²SCAN+rVV10": 1.41, "HSE06-D3(BJ)": 1.49, "rev-vdW-DF2": 1.36, "RPBE": 1.36, "ωB97M-V on a cluster": 1.5}, {"member": "F", "note": "Its own record lists a doubt.", "r²SCAN+rVV10": 1.13, "HSE06-D3(BJ)": 1.11, "rev-vdW-DF2": 1.0, "RPBE": 1.01, "ωB97M-V on a cluster": 1.23}], "agreement": {"margin": 0.03, "all methods but RPBE and ωB97M-V on a cluster": {"on_each_member's_sign": {"agree": 2, "disagree": 0}, "on_each_pair's_order": {"agree": 1, "disagree": 0}}, "all methods": {"on_each_member's_sign": {"agree": 2, "disagree": 0}, "on_each_pair's_order": {"agree": 1, "disagree": 0}}, "HSE06-D3(BJ) against r²SCAN+rVV10": {"on_each_member's_sign": {"agree": 2, "disagree": 0}, "on_each_pair's_order": {"agree": 1, "disagree": 0}, "mean_difference": 0.03, "mean_absolute_difference_as_percent_of_the_mean_size": 3.9, "mean_absolute_difference_in_changes_between_members_as_percent_of_their_mean_size": 35.7}, "rev-vdW-DF2 against r²SCAN+rVV10": {"on_each_member's_sign": {"agree": 2, "disagree": 0}, "on_each_pair's_order": {"agree": 1, "disagree": 0}, "mean_difference": -0.09, "mean_absolute_difference_as_percent_of_the_mean_size": 7.1, "mean_absolute_difference_in_changes_between_members_as_percent_of_their_mean_size": 28.6}, "RPBE against r²SCAN+rVV10": {"on_each_member's_sign": {"agree": 2, "disagree": 0}, "on_each_pair's_order": {"agree": 1, "disagree": 0}, "mean_difference": -0.085, "mean_absolute_difference_as_percent_of_the_mean_size": 6.7, "mean_absolute_difference_in_changes_between_members_as_percent_of_their_mean_size": 25.0}, "ωB97M-V on a cluster against r²SCAN+rVV10": {"on_each_member's_sign": {"agree": 2, "disagree": 0}, "on_each_pair's_order": {"agree": 1, "disagree": 0}, "mean_difference": 0.095, "mean_absolute_difference_as_percent_of_the_mean_size": 7.5, "mean_absolute_difference_in_changes_between_members_as_percent_of_their_mean_size": 3.6}}}, {"quantity": "the saddle's energy from the gas, in eV", "methods_and_checks": ["Plane-wave PAW DFT on slabs in VASP 6.6.1, with no zero-point terms. A learned potential proposed the structures, r²SCAN+rVV10 converged them, and any other method is a single point on those. Where 17 saddles from the same search were set against experiments, mostly for small molecules on silicon and metals, r²SCAN+rVV10's energy from the gas was off by 0.38 eV on average (70% of their mean size), and too low in 16. Against seven measured activation energies of eliminations from silanes, halodisilanes and germanes in the gas, r²SCAN+rVV10 with zero-point terms was off by 0.18 eV on average (8%), and missed our mark on the changes between like reactions (0.28 eV off, or about 100% of their mean size). On those molecules ωB97M-V (7%) and CCSD(T) (5%) met our marks. The highest step of one atom's removal didn't predict the measured activation energies of eight whole etches of Si and SiO₂, and missed our mark. Three of those, all by halogens or their atoms, had a stage for which no path to a stable product was found, and the other five were off by 0.8 eV on average (about 80%). These checks, and any counts of repeated searches, are from calculations in our DFT code, another code. The quickest 26 of 28 steps that were searched afresh in both codes had the same sort of outcome, though in one a search found only a part of the path. Their r²SCAN+rVV10 barriers and other energies differed by a mean 0.018 eV (under 2%), and by at most 0.05 eV but for two reaction energies (0.13 and 0.28 eV), whose searches probably found different products. The other 2 weren't compared. RPBE has no dispersion term, so can put a state that dispersion binds, as it does a large adsorbed molecule, far too high. The methods' agreement is therefore also counted without it. A value “on a cluster” is a hybrid's on the slab, corrected to the named method on a cluster that is cut from it, and so isn't independent of that hybrid's."], "members": [{"member": "(OH)", "note": "Its own record lists a doubt.", "r²SCAN+rVV10": 0.03, "HSE06-D3(BJ)": 0.27, "rev-vdW-DF2": 0.11, "RPBE": 0.92, "ωB97M-V on a cluster": 0.31}, {"member": "F", "note": "Its own record lists a doubt.", "r²SCAN+rVV10": 0.15, "HSE06-D3(BJ)": 0.41, "rev-vdW-DF2": 0.23, "RPBE": 1.01, "ωB97M-V on a cluster": 0.45}], "agreement": {"margin": 0.03, "all methods but RPBE and ωB97M-V on a cluster": {"on_each_member's_sign": {"agree": 1, "disagree": 0, "too_close_to_tell": 1}, "on_each_pair's_order": {"agree": 1, "disagree": 0}}, "all methods": {"on_each_member's_sign": {"agree": 1, "disagree": 0, "too_close_to_tell": 1}, "on_each_pair's_order": {"agree": 1, "disagree": 0}}, "HSE06-D3(BJ) against r²SCAN+rVV10": {"on_each_member's_sign": {"agree": 1, "disagree": 0, "too_close_to_tell": 1}, "on_each_pair's_order": {"agree": 1, "disagree": 0}, "mean_difference": 0.25, "mean_absolute_difference_as_percent_of_the_mean_size": 277.8, "mean_absolute_difference_in_changes_between_members_as_percent_of_their_mean_size": 16.7}, "rev-vdW-DF2 against r²SCAN+rVV10": {"on_each_member's_sign": {"agree": 1, "disagree": 0, "too_close_to_tell": 1}, "on_each_pair's_order": {"agree": 1, "disagree": 0}, "mean_difference": 0.08, "mean_absolute_difference_as_percent_of_the_mean_size": 88.9, "mean_absolute_difference_in_changes_between_members_as_percent_of_their_mean_size": 0.0}, "RPBE against r²SCAN+rVV10": {"on_each_member's_sign": {"agree": 1, "disagree": 0, "too_close_to_tell": 1}, "on_each_pair's_order": {"agree": 1, "disagree": 0}, "mean_difference": 0.875, "mean_absolute_difference_as_percent_of_the_mean_size": 972.2, "mean_absolute_difference_in_changes_between_members_as_percent_of_their_mean_size": 25.0}, "ωB97M-V on a cluster against r²SCAN+rVV10": {"on_each_member's_sign": {"agree": 1, "disagree": 0, "too_close_to_tell": 1}, "on_each_pair's_order": {"agree": 1, "disagree": 0}, "mean_difference": 0.29, "mean_absolute_difference_as_percent_of_the_mean_size": 322.2, "mean_absolute_difference_in_changes_between_members_as_percent_of_their_mean_size": 16.7}}}, {"quantity": "the adsorption energy, in eV", "methods_and_checks": ["Plane-wave PAW DFT on slabs in VASP 6.6.1, with no zero-point terms. A learned potential proposed the structures, r²SCAN+rVV10 converged them, and any other method is a single point on those. Where 17 saddles from the same search were set against experiments, mostly for small molecules on silicon and metals, r²SCAN+rVV10's energy from the gas was off by 0.38 eV on average (70% of their mean size), and too low in 16. Against seven measured activation energies of eliminations from silanes, halodisilanes and germanes in the gas, r²SCAN+rVV10 with zero-point terms was off by 0.18 eV on average (8%), and missed our mark on the changes between like reactions (0.28 eV off, or about 100% of their mean size). On those molecules ωB97M-V (7%) and CCSD(T) (5%) met our marks. The highest step of one atom's removal didn't predict the measured activation energies of eight whole etches of Si and SiO₂, and missed our mark. Three of those, all by halogens or their atoms, had a stage for which no path to a stable product was found, and the other five were off by 0.8 eV on average (about 80%). These checks, and any counts of repeated searches, are from calculations in our DFT code, another code. The quickest 26 of 28 steps that were searched afresh in both codes had the same sort of outcome, though in one a search found only a part of the path. Their r²SCAN+rVV10 barriers and other energies differed by a mean 0.018 eV (under 2%), and by at most 0.05 eV but for two reaction energies (0.13 and 0.28 eV), whose searches probably found different products. The other 2 weren't compared. RPBE has no dispersion term, so can put a state that dispersion binds, as it does a large adsorbed molecule, far too high. The methods' agreement is therefore also counted without it. A value “on a cluster” is a hybrid's on the slab, corrected to the named method on a cluster that is cut from it, and so isn't independent of that hybrid's."], "members": [{"member": "(OH)", "note": "Its own record lists a doubt.", "r²SCAN+rVV10": -1.38, "HSE06-D3(BJ)": -1.22, "rev-vdW-DF2": -1.25, "RPBE": -0.44, "ωB97M-V on a cluster": -1.2}, {"member": "F", "note": "Its own record lists a doubt.", "r²SCAN+rVV10": -0.98, "HSE06-D3(BJ)": -0.7, "rev-vdW-DF2": -0.78, "RPBE": 0.09, "ωB97M-V on a cluster": -0.78}], "agreement": {"margin": 0.03, "all methods but RPBE and ωB97M-V on a cluster": {"on_each_member's_sign": {"agree": 2, "disagree": 0}, "on_each_pair's_order": {"agree": 1, "disagree": 0}}, "all methods": {"on_each_member's_sign": {"agree": 1, "disagree": 1}, "on_each_pair's_order": {"agree": 1, "disagree": 0}}, "HSE06-D3(BJ) against r²SCAN+rVV10": {"on_each_member's_sign": {"agree": 2, "disagree": 0}, "on_each_pair's_order": {"agree": 1, "disagree": 0}, "mean_difference": 0.22, "mean_absolute_difference_as_percent_of_the_mean_size": 18.6, "mean_absolute_difference_in_changes_between_members_as_percent_of_their_mean_size": 30.0}, "rev-vdW-DF2 against r²SCAN+rVV10": {"on_each_member's_sign": {"agree": 2, "disagree": 0}, "on_each_pair's_order": {"agree": 1, "disagree": 0}, "mean_difference": 0.165, "mean_absolute_difference_as_percent_of_the_mean_size": 14.0, "mean_absolute_difference_in_changes_between_members_as_percent_of_their_mean_size": 17.5}, "RPBE against r²SCAN+rVV10": {"on_each_member's_sign": {"agree": 1, "disagree": 1}, "on_each_pair's_order": {"agree": 1, "disagree": 0}, "mean_difference": 1.0, "mean_absolute_difference_as_percent_of_the_mean_size": 85.2, "mean_absolute_difference_in_changes_between_members_as_percent_of_their_mean_size": 32.5}, "ωB97M-V on a cluster against r²SCAN+rVV10": {"on_each_member's_sign": {"agree": 2, "disagree": 0}, "on_each_pair's_order": {"agree": 1, "disagree": 0}, "mean_difference": 0.19, "mean_absolute_difference_as_percent_of_the_mean_size": 16.1, "mean_absolute_difference_in_changes_between_members_as_percent_of_their_mean_size": 5.0}}}, {"quantity": "the reaction energy, in eV", "methods_and_checks": ["Plane-wave PAW DFT on slabs in VASP 6.6.1, with no zero-point terms. A learned potential proposed the structures, r²SCAN+rVV10 converged them, and any other method is a single point on those. Where 17 saddles from the same search were set against experiments, mostly for small molecules on silicon and metals, r²SCAN+rVV10's energy from the gas was off by 0.38 eV on average (70% of their mean size), and too low in 16. Against seven measured activation energies of eliminations from silanes, halodisilanes and germanes in the gas, r²SCAN+rVV10 with zero-point terms was off by 0.18 eV on average (8%), and missed our mark on the changes between like reactions (0.28 eV off, or about 100% of their mean size). On those molecules ωB97M-V (7%) and CCSD(T) (5%) met our marks. The highest step of one atom's removal didn't predict the measured activation energies of eight whole etches of Si and SiO₂, and missed our mark. Three of those, all by halogens or their atoms, had a stage for which no path to a stable product was found, and the other five were off by 0.8 eV on average (about 80%). These checks, and any counts of repeated searches, are from calculations in our DFT code, another code. The quickest 26 of 28 steps that were searched afresh in both codes had the same sort of outcome, though in one a search found only a part of the path. Their r²SCAN+rVV10 barriers and other energies differed by a mean 0.018 eV (under 2%), and by at most 0.05 eV but for two reaction energies (0.13 and 0.28 eV), whose searches probably found different products. The other 2 weren't compared. RPBE has no dispersion term, so can put a state that dispersion binds, as it does a large adsorbed molecule, far too high. The methods' agreement is therefore also counted without it. A value “on a cluster” is a hybrid's on the slab, corrected to the named method on a cluster that is cut from it, and so isn't independent of that hybrid's."], "members": [{"member": "(OH)", "note": "Its own record lists a doubt. It's to the lowest product found. The path's own is -2.25 eV in r²SCAN+rVV10.", "r²SCAN+rVV10": -2.32, "HSE06-D3(BJ)": -2.21, "rev-vdW-DF2": -1.98, "RPBE": -1.68}, {"member": "F", "note": "Its own record lists a doubt. It's to the lowest product found. The path's own is -2.12 eV in r²SCAN+rVV10.", "r²SCAN+rVV10": -2.17, "HSE06-D3(BJ)": -2.05, "rev-vdW-DF2": -1.83, "RPBE": -1.53}], "agreement": {"margin": 0.03, "all methods but RPBE": {"on_each_member's_sign": {"agree": 2, "disagree": 0}, "on_each_pair's_order": {"agree": 1, "disagree": 0}}, "all methods": {"on_each_member's_sign": {"agree": 2, "disagree": 0}, "on_each_pair's_order": {"agree": 1, "disagree": 0}}, "HSE06-D3(BJ) against r²SCAN+rVV10": {"on_each_member's_sign": {"agree": 2, "disagree": 0}, "on_each_pair's_order": {"agree": 1, "disagree": 0}, "mean_difference": 0.115, "mean_absolute_difference_as_percent_of_the_mean_size": 5.1, "mean_absolute_difference_in_changes_between_members_as_percent_of_their_mean_size": 6.7}, "rev-vdW-DF2 against r²SCAN+rVV10": {"on_each_member's_sign": {"agree": 2, "disagree": 0}, "on_each_pair's_order": {"agree": 1, "disagree": 0}, "mean_difference": 0.34, "mean_absolute_difference_as_percent_of_the_mean_size": 15.1, "mean_absolute_difference_in_changes_between_members_as_percent_of_their_mean_size": 0.0}, "RPBE against r²SCAN+rVV10": {"on_each_member's_sign": {"agree": 2, "disagree": 0}, "on_each_pair's_order": {"agree": 1, "disagree": 0}, "mean_difference": 0.64, "mean_absolute_difference_as_percent_of_the_mean_size": 28.5, "mean_absolute_difference_in_changes_between_members_as_percent_of_their_mean_size": 0.0}}}]}